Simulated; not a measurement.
{"formula": "Sc8NiSn2", "space_group": "C2/m", "property": "magnetic ground state among collinear orders", "method": {"name": "r²SCAN", "program": "dft", "known_error": "On metals with no moment on V to Ni or in an f shell in our tests, it told rightly whether a magnet has a net moment or is an antiferromagnet in 4 of 7, gave moments to 7 of 18 that have no magnetic order, and made weak magnets' moments several times too large. Its competing phases and elements may have used any of our builds. Put on one zero, their energies agreed within 0.13 meV per atom in nine of ten, but about one magnetic run in fifty ended in another state."}, "notes": ["The moments are spins alone, and a site's is that within a sphere whose radius is about 0.4 of its atom's shortest bond.", "A label such as Sc1 counts that element's sites, in the structure's order.", "The values with spin–orbit coupling rest on a further run, with no atom moved and the spins started along c. All the others leave it out.", "The polarisation is averaged over about 0.1 eV."], "caution": "Some of these results are doubtful; see the notes after them.", "structure": {"cell": {"a": 16.947, "b": 4.941, "c": 6.211, "beta": 110.36}, "sites": [["Sc", "4i", 0.0882, 0, 0.746], ["Sc", "4i", 0.1402, 0, 0.3175], ["Sc", "4i", 0.2879, 0, 0.8708], ["Sc", "4i", 0.4902, 0, 0.7584], ["Ni", "2a", 0, 0, 0], ["Sn", "4i", 0.3272, 0, 0.3732]], "relaxed_in": "r²SCAN", "starting_structure": "a calculated one from the Alexandria database"}, "values": {"magnetic_order": "ferromagnetic", "kind_of_order_is_decided_in_this_method": false, "net_moment_μB_per_formula_unit": 1.88, "magnetisation_T": 0.09, "site_moments_μB": {"Sc1": 0.09, "Sc2": 0.17, "Sc3": 0.26, "Sn": -0.03}, "spin_polarisation_at_fermi_level_percent": 2, "with_spin_orbit": {"sizes_of_spin_moments_μB": {"Sc": {"from": 0.03, "to": 0.25}}, "net_spin_moment_μB_per_formula_unit": 1.77}, "without_it_on_the_same_k_points": {"sizes_of_spin_moments_μB": {"Sc": {"from": 0.03, "to": 0.24}}, "net_spin_moment_μB_per_formula_unit": 1.77}, "list_of_orders": [{"order": "parallel spins", "energy_meV_per_magnetic_atom": 0}, {"order": "spins opposed in none of the Sc2–Sc3 pairs at 3.15 Å, none of the Sc3–Sc3 pairs at 3.43 Å and all of the Sc2–Sc2 pairs at 5.01 Å", "energy_meV_per_magnetic_atom": 0.7}, {"order": "spins opposed in half of the Sc2–Sc3 pairs at 3.15 Å, half of the Sc3–Sc3 pairs at 3.43 Å and none of the Sc2–Sc2 pairs at 5.01 Å (0.2 μB on only 1/3 of the Sc)", "energy_meV_per_magnetic_atom": 4.6}]}, "ground_state": {"method": "r²SCAN", "program": "dft", "energy_above_hull_meV_per_atom": 102}, "notes_on_the_results": {"notes": ["By their coarse meshes of k-points, the list's energies can be several meV off.", "The magnetic order is undecided, since the lowest states are too close to rank with confidence. One of them has opposed spins and no net moment, and the values are for another. DFT often gives a metal weak moments that the real one lacks, so this one's may not be real.", "This is the lowest state found from 27 collinear starts. The list's distances and energies, per magnetic atom, are from rougher runs with fewer k-points, on the structure relaxed from parallel spins. With the full k-points, and relaxed only where that promised a gain, the best other state lies 1.1 meV per magnetic atom higher. The list leaves out further states, from +5.8 up. The atoms that count as magnetic here are half of the Sc."]}}